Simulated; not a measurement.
{"formula": "Zn3MoN4", "space_group": "Pmn2_1", "property": "a calculation that gave no result", "of": {"calculation": "a search for hops corrected by DFT", "settings": {"ion": "N", "by": "vacancy", "directions": 1}}, "method": {"name": "a search for hops corrected by DFT, for the crystal as relaxed in r²SCAN", "program": "UPET 0.3.1, and the DFT code"}, "notes": ["The remaining notes are on the crystal's structure and ground state.", "The gap in r²SCAN is typically 20 to 30% too narrow, by our tests."], "structure": {"cell": {"a": 6.499, "b": 5.622, "c": 5.297}, "sites": [["Zn", "2a", 0, 0.1669, 0], ["Zn", "4b", 0.2486, 0.3323, 0.4989], ["Mo", "2a", 0, 0.8299, 0.5001], ["N", "2a", 0, 0.1429, 0.6163], ["N", "2a", 0, 0.8289, 0.1505], ["N", "4b", 0.2368, 0.6735, 0.6158]], "relaxed_in": "r²SCAN", "starting_structure": "a calculated one from the Materials Project"}, "ground_state": {"method": "r²SCAN", "program": "dft", "energy_above_hull_meV_per_atom": 0, "magnetic_order": "none"}, "notes_on_the_results": {"notes": ["No barrier is given for N by vacancies, since DFT didn't settle the saddle in 10 steps from the learned potential's structure. The search ran in the learned potential PET-MAD, in a supercell of 64 atoms that repeats every 10.1 Å, with the crystal's lattice held. The vacancy is made by removing N³⁻, against a uniform background charge. A real vacancy may take a lower charge than that. As the potential relaxes it in this supercell, without DFT, the vacancy is lowest at N2. It is 0.02 eV higher at N1 and 0.08 eV higher at N3. In r²SCAN, N1 is the lowest, and N2 is 0.18 eV higher and N3 is 0.21 eV higher. Energies are counted from the vacancy's lowest form, and the potential's values, in the same supercell, are in brackets. Those values and all of the potential's other figures below come from structures that the potential relaxed and DFT didn't. The potential's figures are counted from its own lowest form, which it puts 0.02 eV below the one that is lowest in r²SCAN. The vacancy's hops calculated in r²SCAN are one from N1 to N3, of 3.06 Å along ⟨120⟩, with its saddle at 0.77 eV (2.11); one from N2 to N3, of 3.03 Å, at 0.88 eV (1.89); one from N1 to N2, of 3.26 Å, at 1.05 eV (2.92); one from N2 to N3, of 3.28 Å, at 1.16 eV (3.00); one from N2 to N3, of 3.31 Å, at 2.37 eV (3.57). DFT's steps broke off before they had settled the saddle at 0.77 eV, so that energy is only the last step's, and is no result. The potential's own energies, on structures that it relaxed and DFT didn't, give 2.92 eV in this supercell. Taken as they stand, DFT's give a path in the ac plane at 1.05 eV. That figure comes from a run that broke down, so it is no result. In the supercell the potential has 2.92 eV for the saddle that limits its own easiest path, and on the same structures, with no atom moved, a second potential, PET-OMat, has 2.54 eV."]}, "run_times": {"this_calculation": ["The learned potential PET-MAD, relaxations and nudged elastic bands for a vacancy's hops, then single points of the smaller cell in PET-OMat (63 atoms, at least 14 paths, minima and saddles relaxed again with 255 atoms): 22 min on 16 vCPUs (AMD EPYC).", "The learned potential PET-MAD, finite-difference Hessian to precondition DFT's steps, 8 runs (63 atoms): 40 to 63 s each on 4 vCPUs (AMD EPYC), summing to 7.3 min.", "r²SCAN single point, 62 runs (63 atoms, 1 k-point, charged cell): 12 to 20 s each on 4 vCPUs (AMD EPYC), summing to 16 min.", "Together these used 7.5 vCPU-hours."]}}